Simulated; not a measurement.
{"formula": "Mg3HgS4", "space_group": "Pmn2_1", "property": "surface energy and band edges", "of": {"face": "(1 1 0)", "termination": "HgS, with MgS at 0.45 Å beneath it as cut"}, "method": {"name": "r²SCAN on a slab, with HSE06 for the band edges that are marked so", "program": "dft", "known_error": "In our tests on ten faces, ionisation energies were on average 0.4 eV off in HSE06 and 0.8 in r²SCAN, and up to 1.1 and 1.7 too low (MgO), and seven faces' affinities 0.3 and 0.4 eV off on average, and up to 0.9 and 1.2; the surface energy is untested."}, "notes": ["The cut breaks 5.7 Mg–S (2.45 Å) and 2.8 Hg–S (2.57 Å) bonds per nm², for the two new faces together.", "The slab is bare and stoichiometric. A learned potential (PET-OMat) chose its cut and starting positions, from which r²SCAN relaxed it, with its middle held. A reconstruction may have been missed.", "The values leave out spin–orbit coupling.", "The remaining notes are on the crystal's structure and ground state.", "The gap in r²SCAN is typically 20 to 30% too narrow, by our tests."], "values": {"surface_energy_J_per_m2": 0.51, "ionisation_energy_eV": 6.61, "electron_affinity_eV": 3.95, "ionisation_energy_hse06_eV": 6.99, "electron_affinity_hse06_eV": 3.76, "gap_at_face_eV": 2.67, "tensile_surface_stress_averaged_over_directions_N_per_m": -0.1, "outer_atoms_move_out_from_slab_middle_A": {"S": 0.08, "Hg": -0.44}}, "structure": {"cell": {"a": 8.114, "b": 7.025, "c": 6.585}, "sites": [["Mg", "2a", 0, 0.1684, 0], ["Mg", "4b", 0.2501, 0.6662, 0.0005], ["Hg", "2a", 0, 0.8333, 0.4975], ["S", "2a", 0, 0.1791, 0.6277], ["S", "2a", 0, 0.8351, 0.1064], ["S", "4b", 0.2413, 0.3389, 0.1282]], "relaxed_in": "r²SCAN", "starting_structure": "a calculated one from the Alexandria database", "slab": {"atoms": 48, "thickness_A": 15.9, "surface_cell": {"a": 6.58, "b": 10.73, "gamma": 90.0}}}, "ground_state": {"method": "r²SCAN", "program": "dft", "energy_above_hull_meV_per_atom": 29, "magnetic_order": "none"}, "run_times": {"this_property": ["The learned potential PET-OMat, first guess at the structure, which DFT may not use (16 atoms): 7 s on 4 vCPUs (AMD EPYC).", "The learned potential PET-OMat, screening and relaxations of candidate slabs, 3 runs (at most 128 atoms): from 41 s (1 face) to 7.6 min (13 faces) on 16 vCPUs (AMD EPYC), summing to 9.8 min.", "r²SCAN relaxation in a fixed cell, 6 runs (cell with vacuum): from 19 s (32 atoms, 6 k-points, 5 steps) to 37 s (48 atoms, 9 k-points, 6 steps) on 16 vCPUs (AMD EPYC), summing to 2.5 min.", "r²SCAN single point, 8 runs: from 17 s (16 atoms, 36 k-points) to 44 s (32 atoms, 8 k-points, cell with vacuum) on 4 vCPUs (AMD EPYC), summing to 3.7 min.", "r²SCAN single point, 5 runs (cell with vacuum): from 16 s (32 atoms, 12 k-points) to 27 s (48 atoms, 12 k-points) on 16 vCPUs (AMD EPYC), summing to 1.8 min.", "r²SCAN single point with band energies, 3 runs (48 atoms, cell with vacuum): from 36 s (12 k-points, bands at 16 k-points) to 54 s (12 k-points, bands at 20 k-points) on 16 vCPUs (AMD EPYC), summing to 2.2 min.", "r²SCAN single point with band energies, 2 runs (16 atoms, bands at 1 k-point): 14 s (24 k-points) and 17 s (36 k-points) on 4 vCPUs (AMD EPYC).", "HSE06 single point (16 atoms, 36 k-points): 22 s on 16 vCPUs (AMD EPYC).", "HSE06 single point, 3 runs (32 atoms, 4 k-points, cell with vacuum): 26 to 46 s each on 16 vCPUs (AMD EPYC), summing to 1.7 min.", "Together these used 5.2 vCPU-hours.", "These runs were for 3 cuts of its faces together."]}}